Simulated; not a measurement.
{"formula": "HfNiPt", "space_group": "P4/nmm", "property": "orbital make-up of the electronic states", "method": {"name": "r²SCAN, with Löwdin's projections of the states", "program": "our DFT code", "known_error": "In our tests on 61 crystals, our DFT code and VASP agreed within 0.05 eV on a centre and 1 point on a share nine times in ten, but another choice of orbitals often changes a share by 10 to 60% of itself, and typically moves a centre by 0.1 eV, or by 0.3 for an early metal's d and 0.7 for a metal's p."}, "notes": ["Our DFT code projects the states on free atoms' orbitals, made orthogonal by Löwdin's method, and our own script averages over energy, so counts and shares are approximate.", "A shell's centre is the mean energy of the middle 80% of its filled states, over all its element's atoms, and its marks are the means around their 10% and 90% points. Its count includes its share of the bonds, so a formally empty shell has one too.", "Energies are from the Fermi level, and states are counted down to −12 eV, or −17 for Hf 5d. A shell may have gaps between its marks, so its centre is a mean and needn't be a level. Weight in a distant band can pull a mark far out, and the centre too.", "Densities of states are of both spins, and are converged to about 5%, except beside narrow peaks and in dips. Those at the Fermi level are averaged over about 0.1 eV, so beside a steep edge they take in its tail.", "The rest of the states lies in shells that aren't named, such as most elements' outer s, or in no orbital, as between the atoms. Most metals' empty p shells aren't projected on, so their neighbours' counts and shares take in part of that weight.", "These states are calculated without spin–orbit coupling, which would split Hf 5d and Pt 5d."], "structure": {"origin_choice": 2, "cell": {"a": 3.834, "c": 6.551}, "sites": [["Hf", "2c", 0.25, 0.25, 0.3314], ["Ni", "2a", 0.75, 0.25, 0], ["Pt", "2c", 0.25, 0.25, 0.7413]], "relaxed_in": "r²SCAN", "starting_structure": "a calculated one from the Alexandria database"}, "values": {"filled_shells": {"Hf 5d": {"electrons_per_atom": 2.9, "centre_eV": -3.15, "lower_mark_eV": -5.7, "upper_mark_eV": -0.7}, "Ni 3d": {"electrons_per_atom": 8.9, "centre_eV": -1.71, "lower_mark_eV": -4.0, "upper_mark_eV": -0.8}, "Pt 5d": {"electrons_per_atom": 8.9, "centre_eV": -4.45, "lower_mark_eV": -5.5, "upper_mark_eV": -2.2}}, "states_at_the_fermi_level_per_eV_per_atom": 0.37, "mean_states_per_eV_per_atom_in_ranges_from_the_fermi_level": {"−1.5 to 0 eV": 1.24, "−0.3 to 0 eV": 0.33, "0 to 0.3 eV": 0.47, "0 to 1.5 eV": 0.67}, "shares_at_the_fermi_level_percent": {"Hf 5d": 39, "Ni 3d": 23, "Pt 5d": 10, "the rest": 28}, "states_at_the_fermi_level_per_eV_per_atom_of_its_element": {"Hf 5d": 0.43, "Ni 3d": 0.25, "Pt 5d": 0.11}}, "ground_state": {"method": "r²SCAN", "program": "our DFT code", "energy_above_hull_meV_per_atom": 83, "magnetic_order": "none"}, "notes_on_the_results": {"notes": ["Within 1.5 eV of the Fermi level the density of states, per eV and atom and averaged over about 0.1 eV, is highest (2.51) at the lower end of that range. Within 1.5 eV of the Fermi level it is lowest (0.32) at −0.15 eV."]}, "run_times": {"this_property": ["Our DFT code, r²SCAN single point with density of states (6 atoms, 486 k-points, 2,890-point k-mesh for the density of states): 63 s on 4 vCPUs (Intel Xeon)."]}}